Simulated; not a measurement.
{"step": "Co(acac)2* → Co(acac)* + acac*", "abbreviations": {"acac": "acetylacetonate, C5H7O2"}, "face": "CoSi₂(111)", "about": "Part of a network of reactions for the thermal atomic layer deposition of CoSi2 on itself. The slab was cut from the crystal at rev-vdW-DF2's lattice (a = 5.349 Å), and is 10.7 Å thick, with its lowest 50% of atoms held and Si outermost. In rev-vdW-DF2 it had the lowest surface energy of 18 endings of 9 low-index faces that aren't polar, each in its smallest cell, at chemical potentials midway between those of the film's equilibria with its two neighbouring solids. In rev-vdW-DF2's tests of this slab with Cl, CO and an adatom, a finer k-mesh than the energies' moved an energy of adsorption by up to 0.02 eV (1.6%), a wider cell (where the site was the same) by 0.01 eV (1.2%), and more held layers by 0.09 eV (7.5%), where the percentages are of those energies' mean size.", "method": "Plane-wave PAW DFT in our DFT code. rev-vdW-DF2 made the structures and vibrations, from starts that learned potentials proposed, and r²SCAN+rVV10, optB88-vdW and RPBE are single points on those structures. optB88-vdW is close kin to rev-vdW-DF2, so their agreement shows little, and RPBE has no dispersion, so it binds large fragments too weakly. A star marks what is adsorbed. Each fragment is alone in its cell on a clean face, where a film that grows is crowded and rough. Energies are electronic, with no zero-point energy unless they say so. The slab is Co48Si96, with its lowest 72 atoms held, in a cell of 1.49 nm² by 30 Å, with a dipole correction. Its k-mesh is 2×2 shifted for structures and 3×3 shifted for energies, which are extrapolated from a Gaussian smearing of 0.2 eV. Each energy had a search for lower electronic states. rev-vdW-DF2's also tested for a magnet, and the other methods have spin only where it found one. Wavenumbers are with the slab held still, so by the reduced mass the stretch of a bond to one of its atoms is too low, by up to about half where that atom is much the lighter. Reactants and products are each at their lowest found, and apart, from runs that aren't among those timed here. For a metal complex that any cycle doses, a whole silane, H2, O2, O3 and N2O, that is only among the forms in which it lands from the gas. Free molecules and solids were relaxed in rev-vdW-DF2 too, in cells and meshes of their own, and each method has one cutoff for them and the slab. Atoms count as bonded within 1.22 times the sum of their covalent radii plus 0.1 Å, and hollows of different stacking aren't told apart.", "search": "The learned potential PET-MAD began 32 scans, and refined the lowest, which it also tried at 24 other places. Another learned potential climbed from 32 copies of the lowest tops. DFT tried 2 of the lowest paths, and a lower one may exist. Moves between sites and conformers are taken to be faster than the step. One calculator jumped between all these structures, which is the likely cause of any warning on its trajectory's energy.", "known_errors": ["Against 15 barriers of small molecules on Ru, Rh, Ir and NiAl, derived from measurements (three are those of functionals that match molecular beams, one of them RPBE), the mean absolute error was 0.41 eV (46% of the mean size) in rev-vdW-DF2, 0.50 (55%) in r²SCAN+rVV10, 0.35 (39%) in optB88-vdW and 0.16 (18%) in RPBE. On average rev-vdW-DF2 put the 7 from the gas 0.56 eV (77%) too low, the 5 splittings on the surface 0.29 eV (31%) too low and the 3 recombinations 0.28 eV (22%) too high. In rev-vdW-DF2, 29 differences between them of over 0.2 eV (0.87 on average) were 58% off, and 86% had the right sign. So rev-vdW-DF2 missed our pass mark (0.2 eV and 25%, with differences under 50% off and 85% right in sign). RPBE met it. Trends between faces are barely tested. No measured case had a halogen, a precursor or a large ligand, or was on Mo or a silicide.", "In all 26 whole reactions that were checked against tabulated enthalpies (of metal halides, carbonyls and RuO₄), all four methods put the way from the gaseous precursor to the film too far uphill, by a mean 1.6 to 1.9 eV a molecule (47% to 57% of the mean size). Their spread doesn't show this error, and how it's shared among the steps is unknown.", "A random 162 steps were searched again on PET-MAD alone, about three times as hard and from another seed. In rev-vdW-DF2 its top was over 0.1 eV lower (about 14% of a typical barrier) in 24, and that much higher in 11. Only 10 of the lower ones were converged saddles that lead to the products, and those were at most 0.5 eV lower.", "As a test of the program alone, VASP made r²SCAN+rVV10 single points on the same structures for 1099 steps of smaller fragments without spin. Its barriers differed from our DFT code's by a mean 0.004 eV (0.6% of their mean size), and by at most 0.03."], "outcome": "The top is a saddle that was converged on DFT's forces, with a negative curvature along its mode. DFT relaxations from its two sides gave the structures before and after it. Those could stop at 0.05 eV/Å, so either may be a shelf and no true minimum. It's the highest point of a path of several stages, not all of which DFT followed.", "top_above_the_reactants_eV": {"r²SCAN+rVV10": 0.54, "optB88-vdW": 0.65, "RPBE": 0.35}, "top_above_the_free_molecule_eV": {"r²SCAN+rVV10": -1.63, "optB88-vdW": -1.34, "RPBE": 1.03, "signs": "differ, but only by RPBE's"}, "reaction_energy_eV": {"rev-vdW-DF2": -0.9, "r²SCAN+rVV10": -0.56, "optB88-vdW": -0.8, "RPBE": -1.41, "range": "0.85 eV, 93% of their mean size (0.34 eV without RPBE)", "signs": "agree"}, "rates": {"about": "By transition-state theory, at kT/h over the highest in free energy of the top and the two sides, with no tunnelling, diffusion or count of equivalent paths. Where two fragments meet, a constant is per site, and is to be multiplied by both coverages. The adsorbate's atoms vibrate harmonically on a rigid slab, with imaginary modes and those under 50 cm⁻¹ raised to that, which understates the entropy of what is loosely bound.", "°C": [200, 300, 400], "forward": {"rev-vdW-DF2_zero_point_change_to_the_top_eV": -0.06, "rev-vdW-DF2_prefactor_over_the_top_at_300_°C_per_s": "8.9e+13", "log10_rate_constant_per_s": {"rev-vdW-DF2": [8.2, 9.3, 10.0], "r²SCAN+rVV10": [8.8, 9.7, 10.4], "optB88-vdW": [7.5, 8.7, 9.5], "RPBE": [10.7, 11.3, 11.8], "range": [3.2, 2.6, 2.3], "range_without_RPBE": [1.3, 1.0, 0.9]}}, "backward": {"rev-vdW-DF2_zero_point_change_to_the_top_eV": -0.02, "rev-vdW-DF2_prefactor_over_the_top_at_300_°C_per_s": "1.4e+12", "log10_rate_constant_per_s": {"rev-vdW-DF2": [-3.6, -0.8, 1.1], "r²SCAN+rVV10": [0.7, 2.7, 4.1], "optB88-vdW": [-3.1, -0.5, 1.4], "RPBE": [-6.4, -3.2, -0.9], "range": [7.1, 5.9, 5.0], "range_without_RPBE": [4.3, 3.5, 3.0]}}, "from_the_gas": {"about": "Of an ideal gas that is trapped at every collision, and then either leaves or takes this step, on 15 sites a nm².", "collisions_per_site_and_s_at_10_Pa": [5000.0, 4600.0, 4200.0], "log10_chance_per_collision": {"rev-vdW-DF2": [0.0, 0.0, 0.0], "r²SCAN+rVV10": [0.0, 0.0, 0.0], "optB88-vdW": [0.0, 0.0, 0.0], "RPBE": [-17.8, -15.8, -14.4], "range": [17.8, 15.8, 14.4], "range_without_RPBE": [0.0, 0.0, 0.0]}}}, "in_rev-vdW-DF2": {"apart": {"Co(acac)2*": "Co to 1 Si; C to 1 Si (×2); O to 1 Co and 1 Si", "Co(acac)*": "Co to 3 Co and 4 Si; C to 1 Si; O to 1 Si", "acac*": "O to 1 Si (×2)"}, "along_the_path": {"before": {"eV_against_the_top_on_the_structures_mesh": -0.36, "parting_Co1–O7_Å": 1.95, "bonded": "Co to 2 Co and 3 Si; O to 1 Si (×2); C to 1 Si; C to 1 Co"}, "top": {"eV_against_the_top_on_the_structures_mesh": 0.0, "parting_Co1–O7_Å": 2.22, "bonded": "Co to 2 Co and 4 Si; O to 1 Si (×3); C to 1 Si; C to 1 Co"}, "after": {"eV_against_the_top_on_the_structures_mesh": -0.39, "parting_Co1–O7_Å": 2.99, "bonded": "Co to 3 Co and 4 Si; O to 1 Si (×3); C to 1 Si; C to 1 Co"}}, "at_the_top": {"bonds_to_the_slab_Å": {"Co1–Si(s)": [2.13, 2.52, 2.71, 2.72], "Co1–Co(s)": [2.47, 2.62], "O7–Si(s)": [2.15], "O15–Si(s)": [1.74], "C22–Si(s)": [2.02], "C24–Co(s)": [2.1], "O29–Si(s)": [1.76]}, "own_bonds_Å": {"C2–C6": 1.49, "Co1–O7": 2.22, "C6–O7": 1.28, "C6–C8": 1.42, "C10–C11": 1.49, "C10–O15": 1.31, "C16–C20": 1.5, "Co1–O21": 1.95, "C20–O21": 1.26, "C20–C22": 1.46, "C22–C24": 1.54, "C24–C25": 1.52, "Co1–O29": 2.02, "C24–O29": 1.49}, "bader_charge_e": -2.15, "bader_charges_e": {"Co1": 0.36, "C2": -0.01, "C6": 0.77, "O7": -1.19, "C8": -0.03, "C10": 0.68, "C11": 0.01, "O15": -1.35, "C16": 0.01, "C20": 0.81, "O21": -1.1, "C22": -0.49, "C24": 0.2, "C25": 0.02, "O29": -1.23}, "work_function_eV": {"clean": 5.15, "with_it": 3.81}, "d_band_centre_of_the_bonded_atoms_when_clean_eV": -1.25, "moment_of_the_cell_μB": 1.06, "largest_move_of_a_slab_atom_Å": 0.28, "wavenumbers_cm-1": "122i 52 56 57 78 87 101 110 116 119 132 135 149 164 190 205 211 220 248 265 283 296 302 342 357 365 431 449 463 484 517 530 573 604 616 632 684 702 791 840 922 925 935 954 975 994 1000 1005 1010 1014 1019 1041 1093 1167 1180 1247 1314 1327 1337 1341 1345 1346 1400 1404 1407 1408 1415 1420 1424 1424 1468 1511 1536 2879 2891 2898 2932 2965 2970 2982 2987 2988 2993 3045 3048 3050 3104"}}, "notes": ["Whatever has over nine atoms other than H is in a wider cell than the rest. Each energy is taken against its own cell's clean slab.", "In RPBE the reactant lies above the free molecule at this structure, so that method's rates here mean little."], "doubts": ["Some of these results are doubtful; see the notes after them."], "notes_on_the_results": {"doubts": ["Each method takes the free molecule at its own lowest spin, with 1 unpaired electron in rev-vdW-DF2, but 3 in r²SCAN+rVV10. On the surface they all began from rev-vdW-DF2's spin, so one that favours another may bind it too weakly, by up to several tenths of an eV."]}, "run_times": ["a search for a fragment's poses with the learned potential PET-MAD (173 atoms): 4,195 s on 16 vCPUs (AMD EPYC).", "a search for a step's saddles with the learned potential PET-MAD (173 atoms): 6,501 s on 16 vCPUs (AMD EPYC).", "rev-vdW-DF2 search for a saddle and its ends in our DFT code, with the learned potential PET-MAD choosing the steps, 2 runs (173 atoms): 4,758 to 5,356 s each on 16 vCPUs (AMD EPYC).", "rev-vdW-DF2 relaxation of a slab in our DFT code (144 atoms): 66 s on 16 vCPUs (AMD EPYC).", "rev-vdW-DF2 single point on a slab in our DFT code, with a search for lower electronic states, 2 runs (144 atoms): 41 to 635 s each on 16 vCPUs (AMD EPYC).", "r²SCAN+rVV10 single point on a slab in our DFT code, with a search for lower electronic states (144 atoms): 256 s on 16 vCPUs (AMD EPYC).", "optB88-vdW single point on a slab in our DFT code, with a search for lower electronic states (144 atoms): 76 s on 16 vCPUs (AMD EPYC).", "RPBE single point on a slab in our DFT code, with a search for lower electronic states (144 atoms): 65 s on 16 vCPUs (AMD EPYC).", "searches for saddles and their ends with a learned potential, and not DFT (173 atoms): 33 s on one shared H100.", "rev-vdW-DF2 single point on a slab in our DFT code, with a search for lower electronic states (173 atoms): 481 s on 32 vCPUs (Intel Xeon).", "r²SCAN+rVV10 single point on a slab in our DFT code, with a search for lower electronic states (173 atoms): 492 s on 32 vCPUs (AMD EPYC).", "optB88-vdW single point on a slab in our DFT code, with a search for lower electronic states (173 atoms): 366 s on 32 vCPUs (AMD EPYC).", "RPBE single point on a slab in our DFT code, with a search for lower electronic states (173 atoms): 234 s on 32 vCPUs (AMD EPYC).", "rev-vdW-DF2 force constants of an adsorbate by finite differences in our DFT code, 5 runs (173 atoms): 2,097 to 3,397 s each on 16 vCPUs (AMD EPYC, Intel Xeon)."]}